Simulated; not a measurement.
{"formula": "Ba8Au2Ga", "space_group": "Cm", "property": "Mössbauer parameters", "of": {"nucleus": "197Au"}, "method": {"name": "r²SCAN", "program": "dft", "known_error": "Those of linear gold(I) were 11 to 38% too small, and those of square-planar gold(III) up to 1.9 mm/s off, most of all where the measured one is near zero. These runs use the DFT code's usual PAW data, as the ground state did."}, "notes": ["The hyperfine field rests on the calculated magnetic order, leaves out its orbital and dipolar parts, which can be as large, and isn't given as a value. It has hardly been tested at this nucleus, and may be several times off.", "Spin–orbit coupling is left out, which can move the gradients at and beside Au. In our tests it moved some heavy elements' by next to nothing, and Bi's in Bi₂Se₃ by over half.", "The gradients are those of the magnetic state, whose order, uneven filling of the orbitals or slight distortion can give a site a gradient or an asymmetry that the structure's symmetry forbids.", "The line was fitted to shifts from −1.47 to +2.45 mm/s, so one outside that range may be further off.", "The remaining notes are on the crystal's structure and ground state.", "r²SCAN can give a metal moments that are too large, or that the real one lacks, and can choose the wrong order."], "structure": {"cell": {"a": 9.991, "b": 14.013, "c": 7.933, "beta": 106.61}, "sites": [["Ba", "2a", 0, 0, 0], ["Ba", "2a", 0.276, 0, 0.5781], ["Ba", "4b", 0.1307, 0.3126, 0.7577], ["Ba", "4b", 0.3429, 0.3631, 0.3919], ["Ba", "4b", 0.4239, 0.1468, 0.1361], ["Au", "4b", 0.1415, 0.1773, 0.2982], ["Ga", "2a", 0.6586, 0, 0.0354]], "relaxed_in": "r²SCAN", "starting_structure": "a calculated one from the Alexandria database"}, "values": {"sites": {"Au": {"isomer_shift_mm_per_s": null, "quadrupole_splitting_mm_per_s": -1.83, "Vzz_1e21_V_per_m2": -16.6, "asymmetry": 0.47, "Vzz_axis": "at 71° to its shortest bond (to Ba)", "contact_hyperfine_field_T": null}}}, "ground_state": {"method": "r²SCAN", "program": "dft", "energy_above_hull_meV_per_atom": 79, "magnetic_order": "ferrimagnetic"}, "notes_on_the_results": {"notes": ["The parameters are for atoms at rest. Velocities are for the γ ray of 77.3 keV. The splitting has the sign of eQVzz, for the ground level's tabulated quadrupole moment Q of +547 mb (Stone, IAEA, INDC(NDS)-0833, 2021).", "At Au the isomer shift comes out as +7.45 mm/s.", "At Au the calculation gives a contact hyperfine field of +45.1 T, counted as positive along the crystal's net spin moment.", "The isomer shift is against a source in Pt, from the density at the nucleus by a straight line that is fitted to the measured shifts of 12 sites. It misses those by nearly a fifth of their range, so the shift isn't given as a value."]}, "run_times": {"this_property": ["r²SCAN single point with electric field gradients (11 atoms, 392 k-points, spin-polarised): 11 min on 16 vCPUs (Intel Xeon).", "r²SCAN single point with electric field gradients on a coarser k-mesh as a check (11 atoms, 200 k-points, spin-polarised): 3.9 min on 16 vCPUs (Intel Xeon).", "Together these used 4.1 vCPU-hours."]}}